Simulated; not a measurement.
{"formula": "TiTa4Fe5", "space_group": "P4/mmm", "property": "optical response and colour of a metal", "method": {"name": "r²SCAN", "program": "dft", "known_error": "In our tests on 21 metals, its reflectance near 633 nm missed the measured one by 4 percentage points in the median, but by 19 to 28 in copper, TiN and AuAl₂, and in an earlier test by 38 in VN."}, "notes": ["The spectrum is that of independent particles, without local fields or spin–orbit coupling. The free electrons' damping isn't calculated, but taken as 0.1 eV. The transitions between bands are smeared by 0.1 eV, and their lifetimes, which would smooth peaks and dips, are left out.", "A reflectance is a flat surface's at normal incidence, and the colour is that of its mirror reflection in daylight. They and ε are means over polarisations. The film is free-standing and has that mean ε, and the sunlight is AM1.5G. The sphere is far smaller than the wavelength, and a value for a range is a mean over photon energy.", "These are the figures of the magnetic order that is given, and can change much with that order. The plasma energy and colour can be far off if the moments are false.", "The lowest plasmon is taken as the first energy at which ε₁ rises through zero with an ε₂ under 2, or under 5 if that zero is sharp. The strongest peak of energy loss can lie far higher. Over 8 eV ε₁ often grazes zero, so the plasmon can be many eV wide, and another zero could have counted. Its energy hasn't been tested against measurement.", "The remaining notes are on the crystal's structure and ground state.", "r²SCAN puts the magnetic metals Cr, Fe and Co too low in energy beside many of their compounds, so one that has been made can seem unstable, most of all where that element is among its competing phases.", "r²SCAN can give a metal moments that are too large, or that the real one lacks, and can choose the wrong order."], "structure": {"cell": {"a": 3.046, "c": 15.234}, "sites": [["Ti", "1a", 0, 0, 0], ["Ta", "2g", 0, 0, 0.1965], ["Ta", "2g", 0, 0, 0.3988], ["Fe", "1d", 0.5, 0.5, 0.5], ["Fe", "2h", 0.5, 0.5, 0.0983], ["Fe", "2h", 0.5, 0.5, 0.2983]], "relaxed_in": "r²SCAN", "starting_structure": "a calculated one from the Alexandria database"}, "values": {"unscreened_plasma_energy_of_free_electrons_eV": 4.69, "least_unscreened_plasma_energy_over_polarisations_eV": 4.37, "polarisation_of_plasmon_and_onset": "none, as they are those of the mean ε", "lowest_plasmon_eV": 20.88, "interband_onset_eV": null, "reflectance_percent": {"450 nm": 53, "550 nm": 52, "633 nm": 55, "650 nm": 55}, "permittivity_at_633_nm": {"ε1": 5.1, "ε2": 25}, "interband_ε2": {"0.5 eV": 35, "0.75 eV": 20, "1 eV": 24, "1.25 eV": 27, "1.5 eV": 26, "2 eV": 24, "3 eV": 21, "5 eV": 14}, "colour_CIELAB": {"L*": 78, "a*": 1, "b*": 0, "C*": 1}, "sunlight_absorbed_by_an_opaque_piece_percent": 43, "daylight_through_a_10_nm_film_percent": 19, "width_of_hyperbolic_range_eV": 0.0, "absorption_of_a_small_sphere_in_water_um2_per_um3": {"400 to 700 nm": 10, "700 to 1350 nm": 4.8}, "mean_interband_ε2_from_800_to_2500_nm": 25}, "ground_state": {"method": "r²SCAN", "program": "dft", "energy_above_hull_meV_per_atom": 43, "magnetic_order": "ferrimagnetic"}, "notes_on_the_results": {"notes": ["The free electrons' plasma energy is 4.69 eV (4.8 across c and 4.4 along c). The mean ε₁ first rises through zero at 0.95 eV, but with an ε₂ of 25 that is too damped to count as a plasmon. The lowest zero that is sharp, or has little loss, is the plasmon at 20.88 eV.", "Up to 8 eV, the mean ε₂ of the transitions between bands has a local peak of 28 at 1.3 eV. It is already over 1 at 0.3 eV, the lowest energy that is looked at, so no onset is given. A clear window, in which it stays under 1 just above the plasmon, is looked for only where the plasmon lies under 5 eV.", "The absorption of a small sphere of it in water has no strong, clear peak between 0.5 and 5 eV, but rises to 39 μm² per μm³ by 5 eV. The sphere's plasmon needs ε₁ near −3.5 and a small ε₂.", "From 3.67 eV to 3.74 eV, ε₁ is negative for one polarisation and positive for another. But to count as hyperbolic it has to be larger in size than ε₂ in both, and no such range is 0.05 eV wide. Within that stretch it comes nearest at 3.72 eV, where ε is −1.1 + 17i across c and 0.17 + 18i along c."]}, "run_times": {"this_property": ["r²SCAN single point with independent-particle optics (10 atoms, 768 k-points, 192-point k-mesh for the optics, 172 bands, k·p interpolation between the k-points, spin-polarised): 54 s on 16 vCPUs (AMD EPYC)."]}}